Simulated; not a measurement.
{"formula": "TaC", "space_group": "Fm-3m", "property": "the elastic constants, and the bulk, shear and Young's moduli", "method": {"name": "small strains, starting from the crystal as relaxed in optB88-vdW", "program": "VASP 6.6.1", "run_in": "optB88-vdW", "as_run": ["VASP strained the relaxed crystal, in optB88-vdW."], "in_general": "The cell is strained slightly along each independent direction, its atoms are relaxed, and the elastic constants are read from the stresses, in the ground state's own method and magnetic order. The moduli are Hill's means for a dense polycrystal at 0 K. They say how a perfect crystal gives at first, and nothing of when it yields or breaks. Our DFT code, VASP or ABINIT gives the forces and stresses, and our own scripts fit the constants to them. Outside our DFT code they also relax the atoms, and they correct VASP's stress for its cutoff."}, "notes": ["VASP strained the relaxed crystal, in optB88-vdW."], "structure": {"cell": {"a": 4.479}, "sites": [["Ta", "4a", 0, 0, 0], ["C", "4b", 0.5, 0.5, 0.5]], "relaxed_in": "optB88-vdW", "starting_structure": "a measured one from the Crystallography Open Database"}, "values": {"bulk_modulus_in_GPa": 326, "shear_modulus_in_GPa": 217, "Young's_modulus_in_GPa": 533}, "notes_on_the_results": {"notes": ["Elastic constants in GPa (atoms relaxed under strains of about 2%): C₁₁ = 724, C₁₂ = 127, C₄₄ = 175.", "A polycrystal, by Hill's mean: bulk modulus 326 GPa, shear modulus 217 GPa, Young's modulus 533 GPa, Poisson's ratio 0.23."]}, "run_times": {"this_calculation": ["The learned potential PET-OMat, finite-difference Hessian to precondition DFT's relaxation, 2 runs (2 atoms): 1 s each on 4 vCPUs (AMD EPYC).", "VASP, optB88-vdW relaxation in a fixed cell for the elastic constants, 2 runs (2 atoms, 26×26×26 k-mesh, 1 step): 89 s to 2.1 min each on 16 vCPUs.", "Together these used 57 vCPU-minutes."]}}